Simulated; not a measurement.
{"formula": "FeIr2", "space_group": "Cmcm", "property": "Raman spectrum", "method": {"name": "harmonic modes at Γ, from force constants by displacements in r²SCAN", "program": "The DFT code, with our own scripts for the modes and their symmetries", "known_error": "In our tests on 8 metals, half of 23 measured Raman lines were met within 2.1%, but three were 13 to 15% off."}, "notes": ["The lines' areas aren't calculated.", "The magnetic order has less symmetry than the atoms, and the modes are averaged over its domains, so any splitting that it causes is left out.", "Scattering by magnons is left out.", "The k-points can move a metal's low modes far: in our tests a denser mesh raised one by half in one metal, and made a large imaginary one real in another.", "The values leave out spin–orbit coupling.", "The remaining notes are on the crystal's structure and ground state.", "r²SCAN puts the magnetic metals Cr, Fe and Co too low in energy beside many of their compounds, so one that has been made can seem unstable, most of all where that element is among its competing phases.", "r²SCAN can give a metal moments that are too large, or that the real one lacks, and can choose the wrong order."], "caution": "Some of these results are doubtful; see the notes after them.", "structure": {"cell": {"a": 3.709, "b": 11.455, "c": 3.842}, "sites": [["Fe", "4c", 0, 0.0854, 0.25], ["Ir", "4c", 0, 0.4184, 0.25], ["Ir", "4c", 0, 0.7492, 0.25]], "relaxed_in": "r²SCAN", "starting_structure": "a calculated one from the Alexandria database"}, "values": {"lines_allowed_by_symmetry": 9, "strongest_line_cm-1": null, "strongest_line_percent_of_area": null, "strongest_line_efficiency_1e-9_per_cm_per_sr": null, "total_efficiency_1e-9_per_cm_per_sr": null, "lines": [{"frequency_cm-1": 104, "symmetry": "B1g", "kinetic_energy_and_motion": "Ir 98%"}, {"frequency_cm-1": 118, "symmetry": "Ag", "kinetic_energy_and_motion": "Ir 99%"}, {"frequency_cm-1": 140, "symmetry": "B3g", "kinetic_energy_and_motion": "Ir 94%"}, {"frequency_cm-1": 155, "symmetry": "B1g", "kinetic_energy_and_motion": "Ir 84%, Fe 16%"}, {"frequency_cm-1": 168, "symmetry": "B3g", "kinetic_energy_and_motion": "Ir 89%"}, {"frequency_cm-1": 170, "symmetry": "Ag", "kinetic_energy_and_motion": "Ir 86%"}, {"frequency_cm-1": 208, "symmetry": "B1g", "kinetic_energy_and_motion": "Fe 82%, Ir 18%"}, {"frequency_cm-1": 224, "symmetry": "B3g", "kinetic_energy_and_motion": "Fe 83%, Ir 17%"}, {"frequency_cm-1": 238, "symmetry": "Ag", "kinetic_energy_and_motion": "Fe 85%, Ir 15%"}], "optical_modes_by_where_symmetry_allows_them": {"Raman": "3Ag + 3B1g + 3B3g", "infrared": "2B1u + 2B2u + 2B3u"}}, "ground_state": {"method": "r²SCAN", "program": "dft", "energy_above_hull_meV_per_atom": 52, "magnetic_order": "antiferromagnetic"}, "notes_on_the_results": {"notes": ["In r²SCAN the crystal has no gap, so any laser would be in resonance.", "A separate calculation of its harmonic spectrum, by frozen waves, found no imaginary mode at its own wavevectors.", "The remaining notes are on the crystal's structure and ground state.", "In its magnetic order, a distortion shifts atoms by up to 0.01 Å, which is averaged out in the structure that is given."]}, "run_times": {"this_property": ["r²SCAN finite-difference Γ-point phonons with their ground state (12 atoms, 600 k-points, spin-polarised): 70 min on 16 vCPUs (Intel Xeon)."]}}